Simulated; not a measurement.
{"formula": "Mg4Au5Ge", "space_group": "P4/mmm", "property": "Mössbauer parameters", "of": {"nucleus": "197Au"}, "method": {"name": "r²SCAN", "program": "dft", "known_error": "Those of linear gold(I) were 11 to 38% too small, and those of square-planar gold(III) up to 1.9 mm/s off, most of all where the measured one is near zero."}, "notes": ["Spin–orbit coupling is left out, which can move the gradients at and beside Au. In our tests it moved some heavy elements' by next to nothing, and Bi's in Bi₂Se₃ by over half.", "The line was fitted to shifts from −1.47 to +2.45 mm/s, so one outside that range may be further off."], "structure": {"cell": {"a": 3.34, "c": 15.803}, "sites": [["Mg", "2g", 0, 0, 0.1002], ["Mg", "2g", 0, 0, 0.3013], ["Au", "1c", 0.5, 0.5, 0], ["Au", "2h", 0.5, 0.5, 0.201], ["Au", "2h", 0.5, 0.5, 0.3977], ["Ge", "1b", 0, 0, 0.5]], "relaxed_in": "r²SCAN", "starting_structure": "a calculated one from the Alexandria database"}, "values": {"sites": {"Au1": {"isomer_shift_mm_per_s": null, "quadrupole_splitting_mm_per_s": -0.34, "Vzz_1e21_V_per_m2": -3.18, "asymmetry": 0, "Vzz_axis": "along c (towards a neighbouring Au)"}, "Au2": {"isomer_shift_mm_per_s": null, "quadrupole_splitting_mm_per_s": -0.55, "Vzz_1e21_V_per_m2": -5.14, "asymmetry": 0, "Vzz_axis": "along c (towards a neighbouring Au)"}, "Au3": {"isomer_shift_mm_per_s": null, "quadrupole_splitting_mm_per_s": -0.68, "Vzz_1e21_V_per_m2": -6.37, "asymmetry": 0, "Vzz_axis": "along c (towards a neighbouring Au)"}}}, "ground_state": {"method": "r²SCAN", "program": "dft", "energy_above_hull_meV_per_atom": 70, "magnetic_order": "none"}, "notes_on_the_results": {"notes": ["The parameters are for atoms at rest. Velocities are for the γ ray of 77.3 keV. The splitting has the sign of eQVzz, for the ground level's tabulated quadrupole moment Q of +547 mb (Stone, IAEA, INDC(NDS)-0833, 2021). A site's number counts its element's sites in the structure's order.", "At Au1 the isomer shift comes out as +4.14 mm/s.", "At Au2 the isomer shift comes out as +4.08 mm/s.", "At Au3 the isomer shift comes out as +3.60 mm/s.", "By Löwdin's projections in the DFT code, Au1's d orbitals hold 9.83 electrons, and dxy + dx²−y² − (dxz + dyz)/2 − dz² is 0.00, with z along the axis of Vzz; Au2's d orbitals hold 9.83 electrons, and dxy + dx²−y² − (dxz + dyz)/2 − dz² is +0.01, with z along the axis of Vzz; Au3's d orbitals hold 9.73 electrons, and dxy + dx²−y² − (dxz + dyz)/2 − dz² is 0.00, with z along the axis of Vzz. These counts move charge from anions to cations, so they compare only between sites with like neighbours, and to about 0.03 electron. A positive imbalance makes Vzz more positive, but uneven p orbitals, which aren't counted, often outweigh it.", "The isomer shift is against a source in Pt, from the density at the nucleus by a straight line that is fitted to the measured shifts of 12 sites. It misses those by nearly a fifth of their range, so the shift isn't given as a value."]}, "run_times": {"this_property": ["r²SCAN single point with electric field gradients (10 atoms, 2,312 k-points): 2.7 min on 4 vCPUs (Intel Xeon).", "r²SCAN single point with electric field gradients on a coarser k-mesh as a check (10 atoms, 1,024 k-points): 61 s on 4 vCPUs (Intel Xeon).", "r²SCAN single point (10 atoms, 484 k-points): 23 s on 4 vCPUs (AMD EPYC).", "Together these used 16 vCPU-minutes."]}}